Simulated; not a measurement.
{"formula": "CsMnF4", "space_group": "P4/n", "property": "refractive index and optical absorption", "method": {"name": "r²SCAN+U by independent particles, moved to HSE06's gap, without excitons, local fields, phonons or spin–orbit coupling", "program": "dft", "known_error": "We have no test on magnets, and in our tests on 54 other crystals with direct gaps over 1.2 eV, it missed the refractive index measured below the gap by 3% on average."}, "notes": ["In a magnet one shift for all transitions is crude, and those within an ion's own shell, which colour many such crystals, are missing.", "The onsets share the error of HSE06's gap. In our tests on 44 magnetic insulators of 3d metals, HSE06 missed the measured gap, mostly an edge of absorption, by 0.7 eV on average, and was usually too wide.", "Coordinates of k are in the reciprocal axes of the conventional cell.", "The remaining notes are on the crystal's structure and ground state.", "In our tests on five chlorides and bromides, the gap in r²SCAN with a U was up to 1.5 eV too narrow. We have tested no fluoride, whose gap may be several eV too narrow.", "r²SCAN+U can choose the wrong magnetic order, or give one to a crystal that really has none."], "caution": "The crystal's structure or ground state is in some doubt; see the notes after the results.", "values": {"refractive_index_at_long_wavelengths": 1.6, "electronic_permittivity": 2.55, "refractive_index_at_589_nm": 1.63, "refractive_index_at_589_nm_by_polarisation": {"across c": 1.64, "along c": 1.61}, "birefringence_at_long_wavelengths": 0.006, "birefringence_at_589_nm": 0.029, "abbe_number": 21, "onset_of_direct_absorption_at_1_per_μm_eV": 3.74, "onset_above_band_gap_eV": 0.08, "onset_of_direct_absorption_at_10_per_μm_eV": 3.74, "direct_absorption_at_589_nm_per_μm": 0, "efficiency_of_an_ideal_solar_cell_0.5_μm_thick_by_direct_absorption_percent": 0.4}, "structure": {"origin_choice": 2, "cell": {"a": 7.973, "c": 6.333}, "sites": [["Cs", "2a", 0.25, 0.75, 0], ["Cs", "2c", 0.25, 0.25, 0.0574], ["Mn", "4e", 0, 0, 0.5], ["F", "8g", 0.0033, 0.7324, 0.5517], ["F", "8g", 0.0253, 0.4653, 0.784]], "relaxed_in": "r²SCAN+U (U = 1.7 eV on Mn)", "starting_structure": "a calculated one from the Materials Project"}, "ground_state": {"method": "r²SCAN+U", "program": "dft", "energy_above_hull_meV_per_atom": 0, "magnetic_order": "ferromagnetic", "kind_of_order_is_decided_in_this_method": false}, "notes_on_the_results": {"notes": ["Every transition is moved up by 1.61 eV, which makes the least direct gap 3.74 eV, as in HSE06. The band gap in HSE06 is 3.66 eV, and without phonons nothing is absorbed between the two.", "The transition across r²SCAN+U's least direct gap, at a point near k = (0.29, 0.04, 0.04), is weak: its Kane energy 2|p|²/m is 0.39 eV, as a mean over polarisations (0.59 across c and 0.00 along c). No transition at that point up to 3.0 eV higher has a mean Kane energy of 1 eV. But absorption is strong just above that gap, so the transition across the least direct gap doesn't describe the edge.", "Some polarisation reaches 1 per μm at 3.74 eV, and at 5.25 eV all of them do, a spread of 1.51 eV. By axis, it is first reached at 3.74 eV across c and 5.25 eV along c.", "Up to 11 eV, the mean ε₂, smoothed, has peaks of 1.4 at 3.9 eV, 0.89 at 6.8 eV, 0.99 at 7.5 eV and 2.4 at 8.6 eV.", "The remaining notes are on the crystal's structure and ground state.", "The magnetic order is undecided, since the lowest states are too close to rank with confidence.", "The gap depends on the order: in r²SCAN+U and on the same k-points, another state, with opposed spins and no net moment, has a gap that is 0.09 eV wider."]}, "run_times": {"this_property": ["HSE06 single point with band energies (24 atoms, 16 k-points, bands at 2 k-points, spin-polarised): 65 s on 16 vCPUs (AMD EPYC).", "r²SCAN+U single point with independent-particle optics, 2 runs (24 atoms, 128 k-points, spin-polarised): 70 s (1 k-point for the optics, 57 empty bands) and 23 min (102 empty bands) on 16 vCPUs (AMD EPYC).", "Together these used 6.7 vCPU-hours."]}}